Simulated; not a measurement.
{"formula": "AuInZrS3", "space_group": "Cmcm", "property": "band gap under pressure", "method": {"name": "r²SCAN, from cells of slightly less and more volume with the shape and atoms relaxed, at 0 K", "program": "dft", "known_error": "In our tests of r²SCAN on nine mostly stiff crystals without moments, the gap's dE/d ln V was on average 1.0 eV from the measured one and its dE/dP 7 meV per GPa, though a soft crystal's error per GPa can be many times that."}, "notes": ["The slopes leave out spin–orbit coupling, which can change them."], "caution": "Some of these results are doubtful; see the notes after them.", "structure": {"cell": {"a": 3.697, "b": 14.765, "c": 10.046}, "sites": [["Au", "4c", 0, 0.3187, 0.25], ["In", "4c", 0, 0.6782, 0.25], ["Zr", "4a", 0, 0, 0], ["S", "4c", 0, 0.045, 0.25], ["S", "8f", 0, 0.3805, 0.0288]], "relaxed_in": "r²SCAN", "starting_structure": "a calculated one from the Open Quantum Materials Database"}, "values": {"gap_slope_with_pressure_meV_per_GPa": -14.7, "gap_slope_with_log_volume_eV": 0.82, "least_direct_gap_slope_with_log_volume_eV": 3.91, "hydrostatic_bulk_modulus_GPa": 55.4}, "ground_state": {"method": "r²SCAN", "program": "dft", "energy_above_hull_meV_per_atom": 105, "band_gap_eV": 0.26, "band_gap_with_spin_orbit_eV": 0.23, "magnetic_order": "none"}, "notes_on_the_results": {"notes": ["With 1% less and more volume (steps of 0.01 in ln V), and the shape and atoms relaxed, the pressure changes by +0.57 and −0.54 GPa, which is a bulk modulus of 55.4 GPa. Each 1% of volume changes a by 0.27%, b by 0.63% and c by 0.10%.", "The r²SCAN gap changes by −8 meV when squeezed and by +8 meV when stretched, so dE/d ln V is 0.82 eV and dE/dP is −14.7 meV per GPa.", "The least direct gap changes by −38 meV when squeezed and by +40 meV when stretched, so its dE/d ln V is 3.91 eV and its dE/dP is −70.6 meV per GPa.", "A slope of under 1 eV in the volume is within the method's error, so even its sign is unsure.", "The remaining notes are on the crystal's structure and ground state.", "In r²SCAN, a gap as narrow as this crystal's is often half the real one, or less."]}, "run_times": {"this_property": ["r²SCAN relaxation in a fixed cell, 6 runs (12 atoms, 144 k-points): from 7 s (2 steps) to 35 s (5 steps) on 16 vCPUs, summing to 99 s.", "r²SCAN single point with band energies, 3 runs (12 atoms, 120 k-points, bands at 104 k-points): 9 to 16 s each on 16 vCPUs (Intel Xeon), summing to 35 s.", "Together these used 36 vCPU-minutes."]}}